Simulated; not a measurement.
{"formula": "TiSnTe2", "space_group": "R-3m", "property": "relaxed structure and formation energy", "method": {"name": "r²SCAN+rVV10", "program": "dft"}, "notes": ["A learned potential took the relaxation's first steps, and DFT finished it. No distortion of lower symmetry was looked for, except any that an order of spins or orbitals brings, so the crystal may be unstable against one.", "The values with spin–orbit coupling rest on a further run, with no atom moved and the spins started along c. All the others leave it out.", "The hull is built from a list of measured and predicted phases of these elements, in the same method. Most of those were relaxed by a learned potential and then loosely by DFT, which in a few left the potential's cell as it was.", "In our tests the cohesive energies of 22 transition metals missed by 0.4 eV per atom on average, and a compound carries its elements' errors in proportion.", "The states at the Fermi level are averaged over about 0.1 eV.", "The formation energy is relative to ω-Ti (lower in r²SCAN+rVV10 than its usual form), grey Sn and trigonal Te.", "Our list of phases has no other structure of this formula, so none was compared."], "caution": "Some of these results are doubtful; see the notes after them.", "structure": {"cell": {"a": 3.678, "c": 29.234}, "sites": [["Ti", "3a", 0, 0, 0], ["Sn", "3b", 0, 0, 0.5], ["Te", "6c", 0, 0, 0.3925]], "relaxed_in": "r²SCAN+rVV10", "before_relaxation": {"source": "a calculated one from the Alexandria database", "space_group": "R-3m", "cell": {"a": 3.679, "c": 29.634}, "sites": [["Ti", "3a", 0, 0, 0], ["Sn", "3b", 0, 0, 0.5], ["Te", "6c", 0, 0, 0.3926]]}}, "values": {"formation_energy_eV_per_atom": -0.483, "energy_above_hull_meV_per_atom": 140, "cohesive_energy_eV_per_atom": 3.83, "band_gap_eV": 0.0, "states_at_fermi_level_per_eV_per_atom": 0.58, "unenhanced_sommerfeld_coefficient_mJ_per_K2_per_mol_of_atoms": 1.36, "density_g_per_cm3": 6.13, "volume_Å3_per_atom": 28.55, "magnetic_order": "antiferromagnetic", "kind_of_order_is_decided_in_this_method": false, "net_moment_μB_per_formula_unit": 0.0, "formation_energy_with_spin_orbit_eV_per_atom": -0.477, "band_gap_with_spin_orbit_eV": 0.0, "states_at_fermi_level_with_spin_orbit_per_eV_per_atom": 0.6, "dimensions_of_bonding": 3, "is_polar": false, "nearest_neighbours_Å": {"Ti–Te": 2.74, "Sn–Te": 3.14}, "neighbours": {"Ti": "6 Te at 2.74 Å [TiTe₆ octahedron, angles 84 to 96°]", "Sn": "2 Te at 3.14 Å (180° apart) and 6 Sn at 3.68 Å", "Te": "3 Ti at 2.74 Å and 1 Sn at 3.14 Å"}, "shortest_distances_of_other_pairs_Å": {"Ti–Ti": 3.68}, "lowest_mixture_of_other_formulas": [{"formula": "TiTe2", "space_group": "P-3m1", "share_of_atoms": 0.75, "formation_energy_eV_per_atom": -0.83, "structure_is_from": "the Materials Project"}, {"formula": "Sn", "share_of_atoms": 0.25}], "energy_above_that_mixture_meV_per_atom": 140}, "notes_on_the_results": {"notes": ["Through its 6 Te, Ti shares edges with 6 Ti. That count leaves out Sn.", "The magnetic order is undecided, since the lowest states are too close to rank with confidence. DFT often gives a metal weak moments that the real one lacks, so this one's may not be real."], "on_the_method": {"known_error": "On compounds with a large volume per atom in our tests, it missed measured formation enthalpies by 0.06 eV per atom and volumes by 1.7% on average. Its competing phases and elements may have used any of our builds. Put on one zero, their energies agreed within 0.13 meV per atom in nine of ten, but about one magnetic run in fifty ended in another state."}}, "run_times": {"relaxation_and_ground_state": ["The learned potential PET-MAD, first guess at the structure, which DFT may not use (4 atoms): 14 s on 4 vCPUs (Intel Xeon).", "r²SCAN+rVV10 single point, 20 runs: from 8 s (4 atoms, 100 k-points, spin-polarised) to 22 s (8 atoms, 196 k-points, spin-polarised, light settings) on 4 vCPUs (Intel Xeon), summing to 4.6 min.", "r²SCAN+rVV10 single point, 5 runs (8 atoms, spin-polarised): from 8 s (72 k-points, light settings) to 36 s (1,323 k-points) on 16 vCPUs (Intel Xeon), summing to 87 s.", "r²SCAN+rVV10 relaxation, 7 runs (4 atoms, spin-polarised): from 6 s (432 k-points, 2 steps) to 60 s (2,646 k-points, 5 steps) on 16 vCPUs (Intel Xeon), summing to 3.6 min.", "r²SCAN+rVV10 single point with band energies (8 atoms, 1,323 k-points, bands at 148 k-points, spin-polarised): 45 s on 16 vCPUs (Intel Xeon).", "r²SCAN+rVV10 single point with density of states (8 atoms, 100 k-points, 800-point k-mesh for the density of states, spin-polarised): 11 s on 16 vCPUs (Intel Xeon).", "r²SCAN+rVV10+SOC single point with density of states (8 atoms, 100 k-points, 800-point k-mesh for the density of states): 28 s on 16 vCPUs (Intel Xeon).", "Together these used 2.0 vCPU-hours."]}}